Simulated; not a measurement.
{"formula": "SrCrAmO4", "space_group": "I4mm", "property": "effective masses", "method": {"name": "r²SCAN+U without spin–orbit coupling or phonons, as the bare bands' conductivity masses, averaged over each edge's carriers at 300 K", "program": "The DFT code and BoltzTraP2 26.3.1"}, "notes": ["A carrier's mass is the harmonic mean over directions.", "The distance to the next band is the least at one k-point, among the states within 0.1 eV of the edge.", "The masses are averaged over magnetic domains.", "The moments are held in their order, which a real crystal may have lost at 300 K. Another order, even of nearly the same energy, can halve or double a heavy mass.", "Values are capped at 50 mₑ. A heavier mass is only rough, and the interpolation's noise can make it far too light.", "The magnetic cell is 4 times as large as the crystal's primitive cell. That folds the bands, so the next band can be the same one, brought from another wavevector.", "These masses can depend strongly on the U, and with the same U two codes differed by a quarter in one of our tests. Real carriers in such a crystal may hop as small polarons, which are left out.", "In reality an actinide's 5f bands are much changed by spin–orbit coupling and by correlation, which are left out, so the figures for any edge that is made of them are only a rough guide.", "The remaining notes are on the crystal's structure and ground state.", "Nearly all the compounds of Am from which the hull is built are copies of like elements' compounds, so a missing competing phase is likelier than usual.", "A partly filled 5f shell has several states in r²SCAN, and a calculation can end in one that is up to 0.1 eV per atom above the lowest, with another gap and another ranking of the magnetic orders. In our tests against measurement, r²SCAN bound trivalent americium too weakly, by about 0.8 eV for each Am atom, and tetravalent by 0.4. So it can make americium divalent where it really isn't.", "The ground state's moments on americium are the spins alone, without the orbital moments that spin–orbit coupling brings. In trivalent americium, the usual kind, the orbital moment cancels the spin, so americium may really have no moment.", "r²SCAN puts the filled 5f levels of americium too high and the empty ones too low, so the real gap may be much wider than r²SCAN's, as it was by 1.5 to 2 eV in our tests of three dioxides.", "With spin–orbit coupling a gap in r²SCAN+U is usually too narrow, so it needn't be nearer the real one than the gap without.", "r²SCAN+U can choose the wrong magnetic order, or give one to a crystal that really has none."], "caution": "Some of these results are doubtful; see the notes after them.", "values": {"electron_mass_mₑ": "over 50", "electron_masses_by_direction_mₑ": {"in the ab plane": 44, "along c": "over 50"}, "electron_density_of_states_mass_mₑ": 24, "effective_density_of_conduction_states_at_300_K_per_cm3": 3e+21, "distance_to_the_next_conduction_band_of_its_spin_eV": 0.01, "hole_mass_mₑ": 8.4, "hole_masses_by_direction_mₑ": {"in the ab plane": 6.1, "along c": 33}, "hole_density_of_states_mass_mₑ": 7.9, "effective_density_of_valence_states_at_300_K_per_cm3": 5.6e+20, "distance_to_the_next_valence_band_of_its_spin_eV": 0.07}, "structure": {"cell": {"a": 3.84, "c": 12.257}, "sites": [["Sr", "2a", 0, 0, 0], ["Cr", "2a", 0, 0, 0.3594], ["Am", "2a", 0, 0, 0.7163], ["O", "2a", 0, 0, 0.1955], ["O", "2a", 0, 0, 0.5297], ["O", "4b", 0, 0.5, 0.3515]], "relaxed_in": "r²SCAN+U (U = 1 eV on Cr)", "starting_structure": "a guess, made by putting other elements into another crystal's structure, with its cell estimated from like compounds, by learned potentials and a fit to DFT's volumes"}, "ground_state": {"method": "r²SCAN+U", "program": "dft", "energy_above_hull_meV_per_atom": 0, "magnetic_order": "antiferromagnetic"}, "notes_on_the_results": {"notes": ["Electrons: 44.2 mₑ in the ab plane and 700 along c, with a harmonic mean of 64. Their density-of-states mass, with all bands and valleys, is 24.3 mₑ. At the edge's own wavevector, the next band of its spin lies 0.04 eV higher. Among the states within 0.1 eV of the edge, that vertical distance falls to about 0.01 eV.", "The gap of these bands, 0.47 eV, is well under HSE06's, 2.71, so their edges may be other states than the real ones, or have other shapes.", "The real crystal may be a metal, without these band edges.", "The remaining notes are on the crystal's structure and ground state.", "In its magnetic order, a distortion strains the crystal by up to 0.3% and shifts atoms by up to 0.03 Å, which is averaged out in the structure that is given."], "on_the_method": {"known_error": "We have no test on magnets or on bands as narrow as its electrons' and holes', whose masses depend strongly on the functional and the U, and whose real carriers often hop as small polarons."}}, "run_times": {"this_property": ["r²SCAN+U single point with band energies, 5 runs (28 atoms, 144 k-points, spin-polarised): from 6.0 min (bands at 76 k-points) to 21 min (bands at 302 k-points) on 16 vCPUs, summing to 62 min.", "BoltzTraP2, band interpolation and Boltzmann transport (28 atoms, 16 bands, 338 irreducible k-points): 6 s on 4 vCPUs (Intel Xeon).", "Together these used 17 vCPU-hours."]}}